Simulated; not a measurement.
{"fragment": "TiCl4", "formula": "TiCl4", "covered_by": "C2H5*, 8 in the cell, or 5.7 a nm²", "face": "Al₃Ti(110)", "about": "Part of a network of reactions for the thermal atomic layer deposition of Al3Ti on itself. The slab was cut from the crystal at rev-vdW-DF2's lattice (a = 3.833, c = 8.610 Å), and is 8.1 Å thick, with its lowest 57% of atoms held and Al outermost. In rev-vdW-DF2 it had the lowest surface energy of 23 endings of 9 low-index faces that aren't polar, each in its smallest cell, at chemical potentials midway between those of the film's equilibria with its two neighbouring solids. In rev-vdW-DF2's tests of this slab with Cl, CO and an adatom, a finer k-mesh than the energies' moved an energy of adsorption by up to 0.03 eV (1.9%), a wider cell (where the site was the same) by 0.007 eV (0.5%), and more held layers by 0.07 eV (4.5%), where the percentages are of those energies' mean size.", "method": "Plane-wave PAW DFT in our DFT code. rev-vdW-DF2 made the structures and vibrations, from starts that learned potentials proposed, and r²SCAN+rVV10, optB88-vdW and RPBE are single points on those structures. optB88-vdW is close kin to rev-vdW-DF2, so their agreement shows little. RPBE has no dispersion, so it binds large fragments too weakly, to the slab and to each other. A star marks what is adsorbed. Energies are electronic, with no zero-point energy unless they say so. PET-MAD ran with D3 dispersion. The slab is Al66Ti18, with its lowest 48 atoms held, in a cell of 1.40 nm² by 30 Å, with a dipole correction. Its k-mesh is 2×2 shifted for structures and 3×3 shifted for energies, which are extrapolated from a Gaussian smearing of 0.2 eV. Each energy had a search for lower electronic states. rev-vdW-DF2's also tested for a magnet, and the other methods have spin only where it found one. In a bond or a structure the slab's atoms are marked (s) and the layer's (l), and z is from the slab's highest atom under the layer alone. Atoms count as bonded within 1.22 times the sum of their covalent radii plus 0.1 Å, and hollows of different stacking aren't told apart. Wavenumbers are with the slab held still, so by the reduced mass the stretch of a bond to one of its atoms is too low, by up to about half where that atom is much the lighter. The layer is held still too, so the stretch of a heavy atom's bond to one of its light atoms can be several times too low. The layer's copies are spectators, and whatever the equation names is added to them. Every structure has that same count, which stay whole on the slab but are arranged anew, and its energy is taken against the layer alone, as its own search arranged it, which needn't be the lowest way. What is added can squeeze the spectators into the rest of a small cell, which can cost more than on a wide face at this coverage. Only a metal atom that is added, bare or in a complex, may bond to spectators, and not if one of its ligands is their like. Any other bond to one counts as another species, and so as another step. Whether such a layer would form, or last at a process's temperature, isn't tested here.", "the_layer_alone_in_rev-vdW-DF2": {"copies_by_their_bonds": {"C to 1 Al": 8}}, "known_errors": ["Against 9 binding energies of H, O and small molecules on Ru, Rh and Ir, derived from measurements, the mean absolute error was 0.33 eV (29% of the mean size) in rev-vdW-DF2, 0.49 (43%) in r²SCAN+rVV10, 0.33 (29%) in optB88-vdW and 0.29 (25%) in RPBE. In rev-vdW-DF2, all of them were too strong. RPBE's error is mostly that of NH₃ and two alkanes, which it binds too weakly or not at all. In rev-vdW-DF2, 7 differences between them of over 0.2 eV (0.61 on average) were 25% off, and 100% had the right sign. So rev-vdW-DF2 missed our pass mark (0.2 eV and 25%, with differences under 50% off and 85% right in sign). Trends between faces are barely tested. No measured case had a halogen, a precursor or a large ligand, or was on Mo or a compound.", "In all 26 whole reactions that were checked against tabulated enthalpies (of metal halides, carbonyls and RuO₄), all four methods put the way from the gaseous precursor to the film too far uphill, by a mean 1.6 to 1.9 eV a molecule (47% to 57% of the mean size). Their spread doesn't show this error, and how it's shared among the steps is unknown.", "That check is of clean faces. Among spectators only two values were checked, water's binding among O on Ru and CO's barrier to burning among O on Rh (with 0.44 of a layer, against the measured 0.5), and the mean absolute error was 0.18 eV (20% of the mean size) in rev-vdW-DF2, 0.33 (37%) in r²SCAN+rVV10, 0.18 (21%) in optB88-vdW and 0.27 (30%) in RPBE. These are too few for a pass.", "A lower arrangement may exist. A fragment that is no step's reactant has seldom had such a start.", "Of 161 random states and tops on covered faces, a search twice as long from another seed found one lower by over 0.1 eV for 29 (18%), by 1.12 eV at most, and only a higher one for 25. It found one for 1 of the 2 that had none.", "In 14 random cases with no spin in the narrower cells, VASP's r²SCAN+rVV10 gave the saddles' heights over their two ends within 0.008 eV of this program's on average (1.0% of their mean size), and 0.04 eV at worst."], "search": "The learned potential PET-MAD relaxed 56 starts, and then 72 changes to the lowest. The starts brought the free molecule down onto the layer or into a hole in it, or took its poses from the clean face, so a lower form may lie behind a barrier. Some were set aside, as one of the slab's atoms left its site (19 starts). Another learned potential relaxed the lowest again. DFT relaxed 5 of the proposed structures.", "reaction": "TiCl4(g) → TiCl4*", "its_energy_eV": {"covered": {"rev-vdW-DF2": -0.37, "r²SCAN+rVV10": -0.38, "optB88-vdW": -0.52, "RPBE": 0.27, "range": "0.79 eV, 205% of their mean size (0.15 eV without RPBE)", "signs": "differ, but only by RPBE's"}, "clean": {"rev-vdW-DF2": -2.34, "r²SCAN+rVV10": -2.47, "optB88-vdW": -2.37, "RPBE": -1.07}}, "rise_from_the_clean_face_eV": {"rev-vdW-DF2": 1.97, "r²SCAN+rVV10": 2.08, "optB88-vdW": 1.85, "RPBE": 1.34, "range": "0.74 eV, 41% of their mean size (0.23 eV without RPBE)", "signs": "agree"}, "in_rev-vdW-DF2": {"bonded": "it lies clear of the slab", "bonded_on_the_clean_face": "Ti to 4 Al and 1 Ti; Cl to 1 Al (×4)", "bonds_to_the_slab_Å": "none, and the nearest contact is 5.55 Å", "own_bonds_Å": {"Ti1–Cl2": 2.19, "Ti1–Cl3": 2.19, "Ti1–Cl4": 2.19, "Ti1–Cl5": 2.18}, "bader_charge_e": "not given, as its basins were doubtful", "work_function_eV": {"the_layer_alone": 4.45, "with_it": 4.86}, "wavenumbers_cm-1": "17 19 27 34 35 40 108 110 125 127 129 349 472 473 484", "to_the_nearest_spectators_Å": ["Cl2–H(l) 2.91", "Cl3–H(l) 2.92", "Cl3–H(l) 3.01"], "structure_Å": "Ti1 0.00 0.00 6.17; Cl2 -1.12 1.83 5.72; Cl3 -1.00 -1.70 5.23; Cl4 2.04 0.17 5.37; Cl5 0.08 -0.30 8.33; H(l) 0.77 2.22 3.54; H(l) -0.94 -4.12 3.60; H(l) -2.49 -0.30 3.02"}, "notes": ["TiCl4* is bound differently on the clean face (Ti to 4 Al and 1 Ti; Cl to 1 Al (×4)), so the two faces' values are of unlike states."], "run_times": ["a search for a fragment's layers with the learned potential PET-MAD (182 atoms): 11,547 s on 16 vCPUs (AMD EPYC).", "anneals by molecular dynamics, and relaxations with a learned potential, and not DFT (140 atoms): 46 s on one shared H100.", "relaxations with a learned potential, and not DFT, 2 runs (140 to 145 atoms): 2 s each on one shared H100.", "rev-vdW-DF2 relaxation of a slab in our DFT code, 9 runs (140 to 145 atoms): 235 to 603 s each on 16 vCPUs (AMD EPYC, Intel Xeon).", "rev-vdW-DF2 single point on a slab in our DFT code, with a search for lower electronic states, 4 runs (140 to 145 atoms): 42 to 542 s each on 16 vCPUs (AMD EPYC, Intel Xeon).", "a search for a fragment's poses with the learned potential PET-MAD (89 atoms): 658 s on 16 vCPUs (AMD EPYC).", "a search for a fragment's poses among spectators with the learned potential PET-MAD (145 atoms): 1,390 s on 16 vCPUs (AMD EPYC).", "r²SCAN+rVV10 single point on a slab in our DFT code, with a search for lower electronic states, 2 runs (140 to 145 atoms): 210 to 229 s each on 16 vCPUs (Intel Xeon).", "optB88-vdW single point on a slab in our DFT code, with a search for lower electronic states, 2 runs (140 to 145 atoms): 65 to 98 s each on 16 vCPUs (Intel Xeon).", "RPBE single point on a slab in our DFT code, with a search for lower electronic states, 2 runs (140 to 145 atoms): 58 to 79 s each on 16 vCPUs (AMD EPYC, Intel Xeon).", "rev-vdW-DF2 force constants of an adsorbate by finite differences in our DFT code (145 atoms): 730 s on 16 vCPUs (Intel Xeon)."]}